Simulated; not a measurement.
{"formula": "C12H12CuN10O6", "space_group": "P-1", "property": "band gap and magnetic moments under pressure", "method": {"name": "r²SCAN+rVV10, from cells of slightly less and more volume with the shape and atoms relaxed, at 0 K", "program": "dft", "known_error": "In our tests of r²SCAN on nine mostly stiff crystals without moments, the gap's dE/d ln V was on average 1.0 eV from the measured one and its dE/dP 7 meV per GPa, though a soft crystal's error per GPa can be many times that, and those tests say nothing of a magnet's slopes."}, "notes": ["Its molecules, chains or layers are only weakly bound to one another, so the modulus, and any slope per GPa, is rough.", "The remaining notes are on the crystal's structure and ground state.", "Without a U, the gap in r²SCAN+rVV10 of a compound with moments on an open d shell can be several times too narrow.", "r²SCAN+rVV10 can choose the wrong magnetic order, or give one to a crystal that really has none."], "caution": "Some of these results are doubtful; see the notes after them.", "values": {"gap_slope_with_pressure_meV_per_GPa": null, "gap_slope_with_log_volume_eV": null, "least_direct_gap_slope_with_log_volume_eV": 0.64, "log_moment_slope_with_log_volume": null, "hydrostatic_bulk_modulus_GPa": 16.5}, "structure": {"cell": {"a": 7.113, "b": 7.863, "c": 7.891, "alpha": 85.44, "beta": 68.88, "gamma": 76.95}, "sites": [["Cu", "1a", 0, 0, 0], ["C", "2i", 0.0535, 0.2553, 0.4967], ["C", "2i", 0.1138, 0.6817, 0.5581], ["C", "2i", 0.1254, 0.7581, 0.7055], ["C", "2i", 0.1891, 0.0515, 0.2527], ["C", "2i", 0.2079, 0.1189, 0.401], ["C", "2i", 0.3128, 0.6991, 0.758], ["O", "2i", 0.1456, 0.3515, 0.8815], ["O", "2i", 0.2573, 0.0727, 0.8184], ["O", "2i", 0.4522, 0.2545, 0.6869], ["N", "2i", 0.0249, 0.1106, 0.2023], ["N", "2i", 0.2683, 0.7384, 0.9502], ["N", "2i", 0.2759, 0.612, 0.0508], ["N", "2i", 0.2804, 0.5078, 0.1577], ["N", "2i", 0.2841, 0.2313, 0.7969], ["H", "2i", 0.0621, 0.3143, 0.6124], ["H", "2i", 0.2371, 0.5755, 0.4867], ["H", "2i", 0.3063, 0.9464, 0.1719], ["H", "2i", 0.3404, 0.0627, 0.4392], ["H", "2i", 0.374, 0.5602, 0.7296], ["H", "2i", 0.4298, 0.7709, 0.6769]], "relaxed_in": "r²SCAN+rVV10", "starting_structure": "a measured one from the Crystallography Open Database"}, "ground_state": {"method": "r²SCAN+rVV10", "program": "dft", "energy_above_hull_meV_per_atom": 492, "band_gap_eV": 1.67, "magnetic_order": "ferromagnetic", "kind_of_order_is_decided_in_this_method": false}, "notes_on_the_results": {"notes": ["With 2% less and more volume (steps of 0.02 in ln V), and the shape and atoms relaxed, in the same magnetic order, the pressure changes by +0.36 and −0.30 GPa, which is a bulk modulus of 16.5 GPa. Each 1% of volume changes a by 0.45%, b by 0.29% and c by 0.30%, and the angles too.", "The r²SCAN+rVV10 gap changes by −14 meV when squeezed and by −3 meV when stretched. Those make no single slope, as the top of the valence bands moves to another k-point when squeezed. The squeezed side alone gives a dE/d ln V of 0.70 eV and the stretched side −0.15, and neither counts as a result.", "The least direct gap changes by −13 meV when squeezed and by +13 meV when stretched, so its dE/d ln V is 0.64 eV and its dE/dP is −38.9 meV per GPa.", "The moments are too weak for a slope, at 0.029 μB per atom. From the squeezed cell to the stretched one, the integral of the spin density's size is 0.029, 0.029 and 0.029 μB per atom.", "A slope of under 1 eV in the volume is within the method's error, so even its sign is unsure.", "The remaining notes are on the crystal's structure and ground state.", "Its volume ends 5% smaller than in the measured structure from which it began. The calculation leaves out thermal and zero-point expansion.", "The magnetic order is undecided, since the lowest states are too close to rank with confidence. The spins lie 7.1 Å or more apart and hardly couple, so they would be paramagnetic at all but the lowest temperatures."]}, "run_times": {"this_property": ["r²SCAN+rVV10 relaxation in a fixed cell, 11 runs (41 atoms, 120 k-points, spin-polarised): from 40 s (1 step) to 3.9 min (12 steps) on 16 vCPUs, summing to 27 min.", "r²SCAN+rVV10 single point with band energies, 3 runs (41 atoms, 120 k-points, bands at 52 k-points, spin-polarised): 45 to 59 s each on 16 vCPUs (Intel Xeon), summing to 2.6 min.", "Together these used 7.8 vCPU-hours."]}}